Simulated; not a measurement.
{"formula": "ZrPt2Zn", "space_group": "Fm-3m", "property": "plasma frequency and Fermi velocity", "method": {"name": "r²SCAN", "program": "The DFT code and BoltzTraP2 26.3.1", "known_error": "In our tests on 28 metals, its plasma frequencies missed the measured ones by 13% in the median and were mostly too high, most of all in the magnets Fe and FeSn, at 1.7 and 2.6 times the measured."}, "notes": ["BoltzTraP2 interpolated the bands from 120 irreducible k-points. The sums over the Fermi surface are at 300 K, without spin–orbit coupling. The plasma frequency is Drude's, unscreened. All electrons are taken to have one mean free path λ, which isn't calculated. Correlations that make electrons heavier are left out."], "structure": {"cell": {"a": 6.424}, "sites": [["Zr", "4a", 0, 0, 0], ["Pt", "8c", 0.25, 0.25, 0.25], ["Zn", "4b", 0.5, 0.5, 0.5]], "relaxed_in": "r²SCAN", "starting_structure": "a calculated one from the Materials Project"}, "values": {"plasma_frequency_eV": 6.3, "rms_fermi_velocity_1e5_m_per_s": 7.31, "resistivity_times_mean_free_path_1e-16_ohm_m2": 9.37}, "ground_state": {"method": "r²SCAN", "program": "dft", "energy_above_hull_meV_per_atom": 79, "magnetic_order": "none"}, "notes_on_the_results": {"notes": ["On their own k-mesh, these sums have 0.47 states per eV and atom at the Fermi level.", "The remaining notes are on the crystal's structure and ground state.", "The crystal lies 79 meV per atom above another structure of this formula, one from OQMD in space group Pmmn."]}, "run_times": {"this_property": ["r²SCAN single point with band energies, 3 runs (4 atoms, 9×9×9 k-mesh): from 7 s (bands at 47 k-points) to 11 s (bands at 320 k-points) on 4 vCPUs (Intel Xeon), summing to 27 s.", "BoltzTraP2, band interpolation and Boltzmann transport, 2 runs (4 atoms, 4 bands): 9 s (47 irreducible k-points) and 9 s (120 irreducible k-points) on 4 vCPUs (Intel Xeon).", "Together these used 3.0 vCPU-minutes."]}}